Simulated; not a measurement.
{"series": "recombinative desorption, as the reaction changes (crystal: Ge; face: (001)-2×1; cover of the other sites: none; site: neighbouring atoms of two dimers in one row)", "what_changes": "the reaction", "about": "These values are gathered from the members' own records, and the series may have further members that aren't given here. A pair of members is compared in the methods that have both. The methods disagree on it if two put it in opposite orders, each by more than any stated margin, and it's otherwise too close to tell if one is within that margin. Signs are counted likewise. A percentage is null where the mean size is within the margin. Agreement between methods doesn't show that they're right.", "quantities": [{"quantity": "the barrier from the lowest earlier minimum on the surface to the saddle, in eV", "methods_and_checks": ["Plane-wave PAW DFT on slabs in the DFT code, with no zero-point terms. A learned potential proposed the structures, r²SCAN+rVV10 converged them, and any other method is a single point on those. This sort of step missed our check against measurements. Against 6 measured barriers to the desorption of H₂ from Si, Ge and diamond, and of HCl and HBr from Ge, with zero-point terms added and the lowest of our mechanisms for each, r²SCAN+rVV10 was off by 0.33 eV on average (15% of their mean size), and too high in 4. On the same structures the error was 0.34 eV (15%) in HSE06-D3(BJ), 0.43 eV (19%) in rev-vdW-DF2, 0.49 eV (21%) in RPBE. Of 8 differences over 0.3 eV between those cases, r²SCAN+rVV10 had the right sign in 8, and was off by 0.63 eV (39%) on average. Most of the references rest on desorption peaks with an assumed prefactor, and are uncertain by about 15%. The largest misses, on diamond, are each for one mechanism. RPBE has no dispersion term, so can put a state that dispersion binds, as it does a large adsorbed molecule, far too high. The methods' agreement is therefore also counted without it."], "members": [{"member": "Br* + H* → HBr(g), at neighbouring atoms of two dimers in one row (Ge–Br and Ge–H)", "note": "The path rises with no saddle."}, {"member": "CH₃* + H* → CH₄(g), at neighbouring atoms of two dimers in one row (Ge–CH₃ and Ge–H)", "r²SCAN+rVV10": 2.63, "HSE06-D3(BJ)": 2.76, "rev-vdW-DF2": 2.49, "RPBE": 2.57}, {"member": "Cl* + H* → HCl(g), at neighbouring atoms of two dimers in one row (Ge–Cl and Ge–H)", "r²SCAN+rVV10": 1.39, "HSE06-D3(BJ)": 1.38, "rev-vdW-DF2": 1.16, "RPBE": 1.2}, {"member": "F* + H* → HF(g), at neighbouring atoms of two dimers in one row (Ge–F and Ge–H)", "r²SCAN+rVV10": 1.67, "HSE06-D3(BJ)": 1.73, "rev-vdW-DF2": 1.39, "RPBE": 1.47}, {"member": "H* + H* → H₂(g), at neighbouring atoms of two dimers in one row (Ge–H and Ge–H)", "r²SCAN+rVV10": 1.53, "HSE06-D3(BJ)": 1.61, "rev-vdW-DF2": 1.26, "RPBE": 1.3}, {"member": "I* + H* → HI(g), at neighbouring atoms of two dimers in one row (Ge–I and Ge–H)", "note": "The path rises with no saddle."}], "agreement": {"margin": 0.03, "all methods but RPBE": {"on_each_member's_sign": {"agree": 4, "disagree": 0}, "on_each_pair's_order": {"agree": 6, "disagree": 0}}, "all methods": {"on_each_member's_sign": {"agree": 4, "disagree": 0}, "on_each_pair's_order": {"agree": 6, "disagree": 0}}, "HSE06-D3(BJ) against r²SCAN+rVV10": {"on_each_member's_sign": {"agree": 4, "disagree": 0}, "on_each_pair's_order": {"agree": 6, "disagree": 0}, "mean_difference": 0.065, "mean_absolute_difference_as_percent_of_the_mean_size": 3.9, "mean_absolute_difference_in_changes_between_members_as_percent_of_their_mean_size": 11.4}, "rev-vdW-DF2 against r²SCAN+rVV10": {"on_each_member's_sign": {"agree": 4, "disagree": 0}, "on_each_pair's_order": {"agree": 6, "disagree": 0}, "mean_difference": -0.23, "mean_absolute_difference_as_percent_of_the_mean_size": 12.7, "mean_absolute_difference_in_changes_between_members_as_percent_of_their_mean_size": 11.9}, "RPBE against r²SCAN+rVV10": {"on_each_member's_sign": {"agree": 4, "disagree": 0}, "on_each_pair's_order": {"agree": 6, "disagree": 0}, "mean_difference": -0.17, "mean_absolute_difference_as_percent_of_the_mean_size": 9.4, "mean_absolute_difference_in_changes_between_members_as_percent_of_their_mean_size": 13.5}}}, {"quantity": "the largest rise on the whole way from the reactants to the products, any desorption included, in eV", "methods_and_checks": ["Plane-wave PAW DFT on slabs in the DFT code, with no zero-point terms. A learned potential proposed the structures, r²SCAN+rVV10 converged them, and any other method is a single point on those. This sort of step missed our check against measurements. Against 6 measured barriers to the desorption of H₂ from Si, Ge and diamond, and of HCl and HBr from Ge, with zero-point terms added and the lowest of our mechanisms for each, r²SCAN+rVV10 was off by 0.33 eV on average (15% of their mean size), and too high in 4. On the same structures the error was 0.34 eV (15%) in HSE06-D3(BJ), 0.43 eV (19%) in rev-vdW-DF2, 0.49 eV (21%) in RPBE. Of 8 differences over 0.3 eV between those cases, r²SCAN+rVV10 had the right sign in 8, and was off by 0.63 eV (39%) on average. Most of the references rest on desorption peaks with an assumed prefactor, and are uncertain by about 15%. The largest misses, on diamond, are each for one mechanism. RPBE has no dispersion term, so can put a state that dispersion binds, as it does a large adsorbed molecule, far too high. The methods' agreement is therefore also counted without it."], "members": [{"member": "Br* + H* → HBr(g), at neighbouring atoms of two dimers in one row (Ge–Br and Ge–H)", "note": "No saddle was found.", "r²SCAN+rVV10": 1.97, "HSE06-D3(BJ)": 1.94, "rev-vdW-DF2": 1.64, "RPBE": 1.29}, {"member": "CH₃* + H* → CH₄(g), at neighbouring atoms of two dimers in one row (Ge–CH₃ and Ge–H)", "r²SCAN+rVV10": 2.63, "HSE06-D3(BJ)": 2.76, "rev-vdW-DF2": 2.49, "RPBE": 2.57}, {"member": "Cl* + H* → HCl(g), at neighbouring atoms of two dimers in one row (Ge–Cl and Ge–H)", "r²SCAN+rVV10": 1.78, "HSE06-D3(BJ)": 1.71, "rev-vdW-DF2": 1.45, "RPBE": 1.2}, {"member": "F* + H* → HF(g), at neighbouring atoms of two dimers in one row (Ge–F and Ge–H)", "r²SCAN+rVV10": 1.67, "HSE06-D3(BJ)": 1.73, "rev-vdW-DF2": 1.39, "RPBE": 1.47}, {"member": "H* + H* → H₂(g), at neighbouring atoms of two dimers in one row (Ge–H and Ge–H)", "r²SCAN+rVV10": 1.53, "HSE06-D3(BJ)": 1.61, "rev-vdW-DF2": 1.26, "RPBE": 1.3}, {"member": "I* + H* → HI(g), at neighbouring atoms of two dimers in one row (Ge–I and Ge–H)", "note": "No saddle was found.", "r²SCAN+rVV10": 2.11, "HSE06-D3(BJ)": 2.15, "rev-vdW-DF2": 1.76, "RPBE": 1.35}], "agreement": {"margin": 0.03, "all methods but RPBE": {"on_each_member's_sign": {"agree": 6, "disagree": 0}, "on_each_pair's_order": {"agree": 14, "disagree": 0, "too_close_to_tell": 1}}, "all methods": {"on_each_member's_sign": {"agree": 6, "disagree": 0}, "on_each_pair's_order": {"agree": 10, "disagree": 4, "too_close_to_tell": 1}}, "HSE06-D3(BJ) against r²SCAN+rVV10": {"on_each_member's_sign": {"agree": 6, "disagree": 0}, "on_each_pair's_order": {"agree": 14, "disagree": 0, "too_close_to_tell": 1}, "mean_difference": 0.035, "mean_absolute_difference_as_percent_of_the_mean_size": 3.5, "mean_absolute_difference_in_changes_between_members_as_percent_of_their_mean_size": 19.3}, "rev-vdW-DF2 against r²SCAN+rVV10": {"on_each_member's_sign": {"agree": 6, "disagree": 0}, "on_each_pair's_order": {"agree": 15, "disagree": 0}, "mean_difference": -0.283, "mean_absolute_difference_as_percent_of_the_mean_size": 14.5, "mean_absolute_difference_in_changes_between_members_as_percent_of_their_mean_size": 18.3}, "RPBE against r²SCAN+rVV10": {"on_each_member's_sign": {"agree": 6, "disagree": 0}, "on_each_pair's_order": {"agree": 10, "disagree": 4, "too_close_to_tell": 1}, "mean_difference": -0.418, "mean_absolute_difference_as_percent_of_the_mean_size": 21.5, "mean_absolute_difference_in_changes_between_members_as_percent_of_their_mean_size": 75.5}}}, {"quantity": "the reaction energy, in eV", "methods_and_checks": ["Plane-wave PAW DFT on slabs in the DFT code, with no zero-point terms. A learned potential proposed the structures, r²SCAN+rVV10 converged them, and any other method is a single point on those. This sort of step missed our check against measurements. Against 6 measured barriers to the desorption of H₂ from Si, Ge and diamond, and of HCl and HBr from Ge, with zero-point terms added and the lowest of our mechanisms for each, r²SCAN+rVV10 was off by 0.33 eV on average (15% of their mean size), and too high in 4. On the same structures the error was 0.34 eV (15%) in HSE06-D3(BJ), 0.43 eV (19%) in rev-vdW-DF2, 0.49 eV (21%) in RPBE. Of 8 differences over 0.3 eV between those cases, r²SCAN+rVV10 had the right sign in 8, and was off by 0.63 eV (39%) on average. Most of the references rest on desorption peaks with an assumed prefactor, and are uncertain by about 15%. The largest misses, on diamond, are each for one mechanism. RPBE has no dispersion term, so can put a state that dispersion binds, as it does a large adsorbed molecule, far too high. The methods' agreement is therefore also counted without it."], "members": [{"member": "Br* + H* → HBr(g), at neighbouring atoms of two dimers in one row (Ge–Br and Ge–H)", "r²SCAN+rVV10": 1.97, "HSE06-D3(BJ)": 1.94, "rev-vdW-DF2": 1.64, "RPBE": 1.29}, {"member": "CH₃* + H* → CH₄(g), at neighbouring atoms of two dimers in one row (Ge–CH₃ and Ge–H)", "r²SCAN+rVV10": 0.68, "HSE06-D3(BJ)": 0.61, "rev-vdW-DF2": 0.33, "RPBE": 0.0}, {"member": "Cl* + H* → HCl(g), at neighbouring atoms of two dimers in one row (Ge–Cl and Ge–H)", "r²SCAN+rVV10": 1.78, "HSE06-D3(BJ)": 1.71, "rev-vdW-DF2": 1.45, "RPBE": 1.13}, {"member": "F* + H* → HF(g), at neighbouring atoms of two dimers in one row (Ge–F and Ge–H)", "r²SCAN+rVV10": 1.4, "HSE06-D3(BJ)": 1.17, "rev-vdW-DF2": 1.05, "RPBE": 0.82}, {"member": "H* + H* → H₂(g), at neighbouring atoms of two dimers in one row (Ge–H and Ge–H)", "r²SCAN+rVV10": 1.01, "HSE06-D3(BJ)": 0.96, "rev-vdW-DF2": 0.63, "RPBE": 0.47}, {"member": "I* + H* → HI(g), at neighbouring atoms of two dimers in one row (Ge–I and Ge–H)", "r²SCAN+rVV10": 2.11, "HSE06-D3(BJ)": 2.15, "rev-vdW-DF2": 1.76, "RPBE": 1.35}], "agreement": {"margin": 0.03, "all methods but RPBE": {"on_each_member's_sign": {"agree": 6, "disagree": 0}, "on_each_pair's_order": {"agree": 15, "disagree": 0}}, "all methods": {"on_each_member's_sign": {"agree": 5, "disagree": 0, "too_close_to_tell": 1}, "on_each_pair's_order": {"agree": 15, "disagree": 0}}, "HSE06-D3(BJ) against r²SCAN+rVV10": {"on_each_member's_sign": {"agree": 6, "disagree": 0}, "on_each_pair's_order": {"agree": 15, "disagree": 0}, "mean_difference": -0.0683, "mean_absolute_difference_as_percent_of_the_mean_size": 5.5, "mean_absolute_difference_in_changes_between_members_as_percent_of_their_mean_size": 14.3}, "rev-vdW-DF2 against r²SCAN+rVV10": {"on_each_member's_sign": {"agree": 6, "disagree": 0}, "on_each_pair's_order": {"agree": 15, "disagree": 0}, "mean_difference": -0.348, "mean_absolute_difference_as_percent_of_the_mean_size": 23.4, "mean_absolute_difference_in_changes_between_members_as_percent_of_their_mean_size": 3.0}, "RPBE against r²SCAN+rVV10": {"on_each_member's_sign": {"agree": 5, "disagree": 0, "too_close_to_tell": 1}, "on_each_pair's_order": {"agree": 15, "disagree": 0}, "mean_difference": -0.648, "mean_absolute_difference_as_percent_of_the_mean_size": 43.5, "mean_absolute_difference_in_changes_between_members_as_percent_of_their_mean_size": 13.7}}}]}